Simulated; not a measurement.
{"formula": "Rb3WF7", "space_group": "P4/mbm", "property": "effective masses", "method": {"name": "r²SCAN+U without spin–orbit coupling or phonons, as the bare bands' conductivity masses, averaged over each edge's carriers at 300 K", "program": "The DFT code and BoltzTraP2 26.3.1"}, "notes": ["A carrier's mass is the harmonic mean over directions.", "The distance to the next band is the least at one k-point, among the states within 0.1 eV of the edge.", "A density-of-states mass is that of one band with both spins which would hold as many carriers.", "Spin–orbit coupling on its heavy atoms can change the masses markedly.", "The moments are held in their order, which a real crystal may have lost at 300 K. Another order, even of nearly the same energy, can halve or double a heavy mass.", "Values are capped at 50 mₑ. A heavier mass is only rough, and the interpolation's noise can make it far too light.", "These masses can depend strongly on the U, and with the same U two codes differed by a quarter in one of our tests. Real carriers in such a crystal may hop as small polarons, which are left out.", "The remaining notes are on the crystal's structure and ground state.", "The gap in r²SCAN+U may be too narrow, but a U on Mo or W can also open a gap in a crystal that is really a metal.", "The magnetic orders were compared without spin–orbit coupling, which is strong on W, and can change which is lowest.", "r²SCAN+U can choose the wrong magnetic order, or give one to a crystal that really has none."], "caution": "Some of these results are doubtful; see the notes after them.", "values": {"electron_mass_mₑ": "over 50", "electron_masses_by_direction_mₑ": {"in the ab plane": "over 50", "along c": "over 50"}, "electron_density_of_states_mass_mₑ": 28, "effective_density_of_conduction_states_at_300_K_per_cm3": 3.7e+21, "conduction_bottom_at": "Z", "distance_to_the_next_conduction_band_of_its_spin_eV": 0.0, "distance_to_the_conduction_bottom_of_the_other_spin_eV": 0.95, "hole_mass_mₑ": 17, "hole_masses_by_direction_mₑ": {"in the ab plane": "over 50", "along c": 6.0}, "hole_density_of_states_mass_mₑ": 13, "effective_density_of_valence_states_at_300_K_per_cm3": 1.2e+21, "valence_top_at": "Z", "distance_to_the_next_valence_band_of_its_spin_eV": 0.0, "distance_to_the_valence_top_of_the_other_spin_eV": 1.59}, "structure": {"cell": {"a": 8.046, "c": 6.24}, "sites": [["Rb", "2a", 0, 0, 0], ["Rb", "4h", 0.1898, 0.6898, 0.5], ["W", "2d", 0, 0.5, 0], ["F", "2b", 0, 0, 0.5], ["F", "4g", 0.1718, 0.6718, 0], ["F", "8k", 0.387, 0.887, 0.2421]], "relaxed_in": "r²SCAN+U (U = 3 eV on W)", "starting_structure": "a calculated one from the Alexandria database"}, "ground_state": {"method": "r²SCAN+U", "program": "dft", "energy_above_hull_meV_per_atom": 14, "magnetic_order": "ferromagnetic", "kind_of_order_is_decided_in_this_method": false}, "notes_on_the_results": {"notes": ["Electrons, whose edge lies at Z: 2300 mₑ in the ab plane and 160 along c, with a harmonic mean of 420. Their density-of-states mass, that of one band with both spins which would hold as many carriers as all their valleys do, is 27.8 mₑ. Two bands of one spin meet at the edge, to within 5 meV. The other spin's edge lies about 0.95 eV higher.", "Holes, whose edge lies at Z: 290 mₑ in the ab plane and 5.98 along c, with a harmonic mean of 17.2. Their density-of-states mass, that of one band with both spins which would hold as many carriers as all their valleys do, is 13.2 mₑ. At the edge's own wavevector, the next band of its spin lies 0.03 eV lower. Among the states within 0.1 eV of the edge, that vertical distance falls to zero. The other spin's edge lies about 1.59 eV lower.", "The remaining notes are on the crystal's structure and ground state.", "The magnetic order is undecided, since the lowest states are too close to rank with confidence."], "on_the_method": {"known_error": "We have no test on magnets or on bands as narrow as its electrons' and holes', whose masses depend strongly on the functional and the U, and whose real carriers often hop as small polarons."}}, "run_times": {"this_property": ["r²SCAN+U single point with band energies, 5 runs (22 atoms, 96 k-points, spin-polarised): from 17 s (bands at 24 k-points) to 83 s (bands at 320 k-points) on 16 vCPUs (Intel Xeon), summing to 3.8 min.", "BoltzTraP2, band interpolation and Boltzmann transport (22 atoms, 6 bands, 89 irreducible k-points): 3 s on 4 vCPUs (Intel Xeon).", "Together these used 61 vCPU-minutes."]}}